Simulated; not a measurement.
{"series": "Guests put into the same voids of amorphous Ta₃₆Si₁₄N₅₀, in which only the guest changes", "guest": "W", "host": "amorphous Ta₃₆Si₁₄N₅₀", "what": "One extra W atom, put in turn into each cell's roomiest void and the roomiest that lies 4.5 Å or more from that, and the lowest way that was found out of the place in which it comes to rest. That can be the site of a host atom, which it has pushed away. These are single hops, often uphill or with neighbours moving too, and not a path across the film.", "method": "Plane-wave PAW DFT in our DFT code, in neutral cells at the host's own lattice, with a Gaussian smearing of 0.1 eV and no vibrational terms. r²SCAN relaxed the atoms to about 0.025 eV/Å, and ran climbing-image elastic bands to 0.06, at the one k-point (¼, ¼, ¼) and without the program's default test that a top has only one unstable direction. Its energies are single points with a search for lower electronic states, on a shifted 2×2×2 mesh, with a smooth cutoff centred on 510 eV, and are extrapolated to no smearing. PBEsol and RPBE have the same structures, scaled to the host's volume in that functional, with no relaxation or search of their own, so a very low barrier can come out negative. They start from r²SCAN's state, or for a foreign guest from V to Ni afresh, with a moment on it.", "search": "The learned potential PET-MAD-S 1.6 let the guest fall, up to six times, to any lower state that it found within 2 Å or behind a barrier under 0.3 eV. It then pulled it in up to 16 directions until it rested in a well 2 Å or more away, and relaxed up to six of those paths. r²SCAN ran up to four of the lowest. From r²SCAN's start, another learned potential then made bands to up to 32 points around the guest, and r²SCAN ran up to three of the lowest. Where r²SCAN met a lower start, both searches proposed again from there, for up to six rounds in all. r²SCAN's lowest band from the last start that moves the guest 1.8 Å or more is given, with any that ends in a well preferred.", "definitions": "The solution energy is the cell's with the guest, less the host's and that of an atom of the guest's element. Where the host relaxed to a lower state once the guest was taken out, that state is the reference (host_settled_by_eV). The barrier is the path's top over its start, and the top over the element is the sum of those two. Any settling of the glass along the path counts in its top and end. Where the guest's resting place includes the chief moves of a still lower state, which the same cell reached once a guest was taken out in another run, that one is the reference (host_settled_in_another_run_by_eV). An element's reference is its crystal, relaxed in each functional: body-centred cubic W. A rate is (kT/h) exp(−barrier/kT), with that prefactor assumed, for a guest that is already at the start. It ignores the hop back, and so is no rate of diffusion. Neighbours lie within 0.45 Å of the sum of the two covalent radii. Charges and volumes are Bader's, and are null where the program warned of unstable basins at or beside the guest, and for Be, whose charges proved erratic. Moments are Hirshfeld's, and in a host that is otherwise no magnet a small one on the cell alone may be an artefact. atoms_near lists those within 3.6 Å of the guest, by their x, y and z from it in Å. band is at the one k-point, and gives each image's distance of the guest from its start in Å, and its energy in eV. Of the other bands, an unfinished one was usually stopped as too high, so its top is no saddle, and one to no well ends under 0.05 eV below its top. band's_warnings are the program's own codes. estimated_change_at_a_relaxed_volume_eV comes from the pressures and the bulk modulus, and isn't included in any value.", "lab_check": "This missed its check. It rests on three loose measurements of Cu's activation energy, with a mark of 25% on average. The last probably includes the energy of solution, and our mean top over the element is 58% under it. We found no value that we could use for amorphous Ta–N, Ta–Si–N, Ti–Si–N, W–N or a carbide. In 32 scored cases in metallic glasses the same barrier was on average 53% off, and too low in all. So these single hops' barriers and rates shouldn't be taken for those of long-range diffusion. No solution energy was checked.", "known_errors": "Sites differ, so in nitrides and carbides a case's mean solution energy has a standard error of about 0.24 eV (34% of its typical size), and its mean barrier one of 0.23 eV (18%). In other hosts those are 0.16 eV (26%) and 0.18 eV (16%). A missed path leaves a barrier too high, and a missed site leaves a solution energy too high and usually its barrier too low. A settling of the glass that no run exposed counts as binding, and leaves a solution energy too low. The later rounds of the search lowered the first round's top by over 0.1 eV in 161 of 791 voids. In 5% of hops the motion across the top is chiefly the host's, so the barrier of the guest's own step may differ. In 15 cases, a search twice as hard from another seed moved 90 solution energies by a mean of 0.24 eV (31% of their mean size): 22 down and 14 up by over 0.1 eV, and at worst by 2.0. It moved 88 barriers by a mean of 0.29 eV (22% of their mean size): 22 down and 24 up by over 0.1 eV, and at worst by 2.5. It moved those 15 cases' mean barriers by a mean of 0.16 eV (12% of their mean size). Going from the one k-point to the mesh moved 1309 barriers of voids and vacancies by a mean of 0.05 eV (5% of their mean size), and a 3×3×3 mesh then moved 16 voids' barriers by a mean of 0.02 eV (1% of their mean size). VASP's r²SCAN, on the same structures, differed from 23 barriers by a mean of 0.005 eV (0.5% of their mean size). The test of a top's order left 13 voids' barriers unchanged, 12 of them in metallic glasses. Three more, in trial cells of nitrides, gave no comparison, as the repeat found a lower start. No larger cell was tried.", "the_host": {"cells": "3 periodic cells with no surface, chosen from four or five for a low energy and no strong Bragg peak, though so small a cell can be partly ordered or demixed. Learned potentials quenched them from the melt (NEP89, under 1 GPa, at about 500 K/ps; PET-MAD-S 1.6 at about 200 K/ps), with springs to keep hot anions from pairing. The learned PET-MAD-S 1.6 annealed each briefly and kept whichever of 320 or more local disturbances, swaps of unlike atoms among them, lowered it, and r²SCAN relaxed it to about zero stress. Such a glass can still settle further, and a deposited film can be more porous, less pure or crystalline.", "atoms_in_a_cell": {"N": 56, "Si": 16, "Ta": 40}, "in_r²SCAN_without_spin": {"density_g_cm3": 10.23, "one_cell's_rough_bulk_modulus_GPa": 190, "states_at_the_Fermi_level_per_eV_and_atom": 0.2}}, "over_the_voids": {"solution_energy_eV": {"count": 6, "mean": {"PBEsol": 0.77, "RPBE": 1.41}, "r²SCAN's_range": [0.81], "r²SCAN's_standard_error": 0.2, "methods'_agreement_beyond_0.05_eV": {"on_each_member's_sign": {"agree": 6, "disagree": 0}, "on_each_pair's_order": {"agree": 13, "disagree": 1, "too_close_to_tell": 1}}}, "barrier_eV": {"count": 6, "mean": {"PBEsol": 1.89, "RPBE": 1.79}, "r²SCAN's_standard_error": 0.25, "methods'_agreement_beyond_0.05_eV": {"on_each_member's_sign": {"agree": 6, "disagree": 0}, "on_each_pair's_order": {"agree": 13, "disagree": 1, "too_close_to_tell": 1}}}, "top_over_the_element_eV": {"count": 6, "mean": {"r²SCAN": 3.39, "PBEsol": 2.65, "RPBE": 3.2}, "r²SCAN's_range": [2.84, 3.92], "r²SCAN's_standard_error": 0.18, "methods'_agreement_beyond_0.05_eV": {"on_each_member's_sign": {"agree": 6, "disagree": 0}, "on_each_pair's_order": {"agree": 11, "too_close_to_tell": 1}}}}, "voids": [{"cell": 1, "doubts": ["Some of these results are doubtful; see the notes after them."], "barrier_eV": {"PBEsol": 1.34, "RPBE": 1.19}, "end_over_start_eV": {"PBEsol": 1.0, "RPBE": 1.07}, "log10_of_the_hop's_rate_per_s": {"100 °C": {"r²SCAN": -4.7, "PBEsol": -5.2, "RPBE": -3.2, "spread": 2.0}, "400 °C": {"r²SCAN": 3.4, "PBEsol": 3.1, "RPBE": 4.2, "spread": 1.1}}, "host_settled_by_eV": {"r²SCAN": 0.54}, "in_r²SCAN": {"start's_distance_from_the_void_Å": 0.1, "at_the_start": {"neighbours": {"N": {"count": 4, "shortest_Å": 2.0, "mean_Å": 2.19}, "Si": {"count": 2, "shortest_Å": 2.67, "mean_Å": 2.87}, "Ta": {"count": 7, "shortest_Å": 2.68, "mean_Å": 3.19}}, "charge_e": 1.05, "volume_Å³": 16.4, "moment_μB": 0.0}, "host_atoms_displaced_over_1_Å_at_the_start": {}, "rise_in_the_cell's_pressure_on_insertion_GPa": -0.07, "estimated_change_at_a_relaxed_volume_eV": {"solution_energy": 0.0, "barrier": 0.01}, "at_the_top": {"neighbours": {"N": {"count": 5, "shortest_Å": 2.08, "mean_Å": 2.36}, "Si": {"count": 3, "shortest_Å": 2.69, "mean_Å": 2.84}, "Ta": {"count": 5, "shortest_Å": 2.76, "mean_Å": 3.24}}, "charge_e": 1.09, "volume_Å³": 17.1, "moment_μB": 0.0, "atoms_near": "N 0.87 -1.59 -1.02; N 0.15 1.61 1.32; N -2.07 0.45 0.89; N -0.36 -1.45 2.05; Si -1.95 -1.21 1.40; Ta 1.66 0.46 2.16; N -1.70 -0.30 -2.17; Si -1.48 1.94 1.54; Ta -2.33 1.33 -1.13; Si 1.82 -0.65 -2.22; N 0.91 0.75 -2.77; N -2.59 -2.00 -0.07; Ta 1.46 2.90 0.52; Ta -1.57 -2.22 -2.13; N 3.26 -0.31 1.16; Si 1.53 -3.12 -0.44"}, "moving_most_across_the_top": "the guest", "at_the_end": {"neighbours": {"N": {"count": 5, "shortest_Å": 1.9, "mean_Å": 2.2}, "Si": {"count": 2, "shortest_Å": 2.71, "mean_Å": 2.8}, "Ta": {"count": 4, "shortest_Å": 2.56, "mean_Å": 3.25}}, "charge_e": 1.58, "volume_Å³": 15.6, "moment_μB": 0.7, "cell's_moment_μB": 0.6, "moment's_size_in_each_method_μB": {"r²SCAN": 0.7, "PBEsol": 0.0, "RPBE": 0.2}}, "jump_Å": 2.5, "neighbours_left_behind": 10, "other_atoms_that_moved_over_1_Å": [], "band": [[0.0, 0.0], [0.2, 0.53], [0.9, 1.35], [1.5, 0.77], [1.6, 0.74], [1.6, 0.71], [1.9, 1.19], [2.1, 1.1], [2.5, 1.13]], "band's_warnings": ["neb_end_point"], "other_bands'_tops_eV": ["1.46", "1.46", "2.34 (unfinished)", "2.59 (unfinished)"], "moved_with_spin": false, "rise_in_the_cell's_pressure_from_start_to_top_GPa": 0.8}, "notes_on_the_results": {"doubts": ["The host settled by 0.5 eV around this guest, so its cell is no longer quite the one that other guests met."]}}, {"cell": 1, "doubts": ["Some of these results are doubtful; see the notes after them."], "solution_energy_eV": {"r²SCAN": 0.81, "PBEsol": 0.26, "RPBE": 0.77}, "barrier_eV": {"r²SCAN": 2.37, "PBEsol": 2.35, "RPBE": 2.09}, "top_over_the_element_eV": {"r²SCAN": 3.18, "PBEsol": 2.61, "RPBE": 2.87}, "end_over_start_eV": {"r²SCAN": 2.07, "PBEsol": 1.98, "RPBE": 1.92}, "log10_of_the_hop's_rate_per_s": {"100 °C": {"r²SCAN": -19.1, "PBEsol": -18.9, "RPBE": -15.4, "spread": 3.7}, "400 °C": {"r²SCAN": -4.6, "PBEsol": -4.5, "RPBE": -2.5, "spread": 2.1}}, "host_settled_by_eV": {"r²SCAN": 0.47}, "in_r²SCAN": {"start's_distance_from_the_void_Å": 1.0, "at_the_start": {"neighbours": {"N": {"count": 4, "shortest_Å": 2.0, "mean_Å": 2.11}, "Si": {"count": 2, "shortest_Å": 2.51, "mean_Å": 2.67}, "Ta": {"count": 6, "shortest_Å": 2.7, "mean_Å": 2.95}}, "charge_e": 1.11, "volume_Å³": 14.2, "moment_μB": 0.0}, "host_atoms_displaced_over_1_Å_at_the_start": {}, "rise_in_the_cell's_pressure_on_insertion_GPa": 1.43, "estimated_change_at_a_relaxed_volume_eV": {"solution_energy": 0.01, "barrier": -0.04}, "at_the_top": {"neighbours": {"N": {"count": 3, "shortest_Å": 1.92, "mean_Å": 2.04}, "Si": {"count": 2, "shortest_Å": 2.49, "mean_Å": 2.7}, "Ta": {"count": 7, "shortest_Å": 2.64, "mean_Å": 3.11}}, "charge_e": 0.91, "volume_Å³": 16.2, "moment_μB": 0.4, "cell's_moment_μB": 0.6, "moment's_size_in_each_method_μB": {"r²SCAN": 0.4, "PBEsol": 0.0, "RPBE": 0.0}, "atoms_near": "N 1.43 -1.28 -0.06; N -1.04 0.34 1.76; N -1.70 -1.31 -0.01; Si 1.95 1.21 -0.99; Ta -0.18 -2.51 -0.80; Ta -1.30 2.33 0.48; Si -2.58 -0.39 1.29; Ta 0.12 1.48 -2.60; N -1.75 1.89 -1.79; Ta 1.97 -1.13 -2.20; Ta 1.72 2.33 1.43; Ta 3.24 -0.39 0.41; N 2.63 0.42 2.23; N 0.36 3.54 0.05; N -3.30 1.16 0.83"}, "moving_most_across_the_top": "N, 2.1 Å from the guest", "at_the_end": {"neighbours": {"N": {"count": 4, "shortest_Å": 2.04, "mean_Å": 2.18}, "Si": {"count": 2, "shortest_Å": 2.5, "mean_Å": 2.71}, "Ta": {"count": 6, "shortest_Å": 2.59, "mean_Å": 3.0}}, "charge_e": 0.95, "volume_Å³": 15.2, "moment_μB": 0.0}, "jump_Å": 1.97, "neighbours_left_behind": 5, "other_atoms_that_moved_over_1_Å": ["Si 1.2"], "band": [[0.0, 0.0], [0.1, 0.38], [0.1, 0.23], [0.1, 0.53], [0.0, 0.41], [0.1, 0.16], [0.1, 0.33], [0.3, 0.58], [1.1, 1.75], [1.6, 2.25], [2.0, 2.04]], "other_bands'_tops_eV": ["2.62", "2.68", "2.78", "2.81 (unfinished)", "2.85 (unfinished)"], "moved_with_spin": false, "rise_in_the_cell's_pressure_from_start_to_top_GPa": 0.82}, "notes_on_the_results": {"doubts": ["The host settled by 0.5 eV around this guest, so its cell is no longer quite the one that other guests met."]}}, {"cell": 2, "solution_energy_eV": {"PBEsol": 0.68, "RPBE": 1.34}, "barrier_eV": {"r²SCAN": 1.73, "PBEsol": 1.47, "RPBE": 1.59}, "top_over_the_element_eV": {"PBEsol": 2.15, "RPBE": 2.93}, "end_over_start_eV": {"r²SCAN": 1.61, "RPBE": 1.48}, "log10_of_the_hop's_rate_per_s": {"100 °C": {"r²SCAN": -10.5, "PBEsol": -7.0, "RPBE": -8.6, "spread": 3.5}, "400 °C": {"r²SCAN": 0.2, "PBEsol": 2.1, "RPBE": 1.2, "spread": 1.9}}, "host_settled_by_eV": {"r²SCAN": 0.22}, "in_r²SCAN": {"start's_distance_from_the_void_Å": 2.1, "at_the_start": {"neighbours": {"N": {"count": 4, "shortest_Å": 1.99, "mean_Å": 2.1}, "Ta": {"count": 7, "shortest_Å": 2.75, "mean_Å": 3.03}}, "charge_e": 1.28, "volume_Å³": 14.9, "moment_μB": 0.0, "atoms_near": "N -1.37 0.43 -1.37; N 0.47 -1.73 0.97; N 1.15 -0.69 -1.68; N -1.58 0.46 1.49; Ta -0.31 2.24 1.57; Ta -0.62 2.49 -1.27; Ta -0.40 -0.75 2.77; N 2.86 0.37 0.29; Ta 2.40 -1.67 -0.15; Ta 2.31 1.03 -1.69; Ta -0.23 0.07 -3.20; Si -2.89 1.34 0.72; N -2.08 2.78 0.16; Ta 2.37 2.37 0.96; Si 1.48 1.00 3.05"}, "host_atoms_displaced_over_1_Å_at_the_start": {"Si": 2, "Ta": 1}, "rise_in_the_cell's_pressure_on_insertion_GPa": 0.38, "estimated_change_at_a_relaxed_volume_eV": {"solution_energy": -0.02, "barrier": 0.0}, "at_the_top": {"neighbours": {"N": {"count": 5, "shortest_Å": 2.01, "mean_Å": 2.29}, "Si": {"count": 1, "shortest_Å": 2.54, "mean_Å": 2.54}, "Ta": {"count": 6, "shortest_Å": 2.81, "mean_Å": 3.14}}, "charge_e": 1.26, "volume_Å³": 15.3, "moment_μB": 0.0}, "moving_most_across_the_top": "N, 2.7 Å from the guest", "at_the_end": {"neighbours": {"N": {"count": 5, "shortest_Å": 1.99, "mean_Å": 2.21}, "Si": {"count": 1, "shortest_Å": 2.57, "mean_Å": 2.57}, "Ta": {"count": 6, "shortest_Å": 2.92, "mean_Å": 3.16}}, "charge_e": 1.44, "volume_Å³": 14.3, "moment_μB": 0.0}, "jump_Å": 2.05, "neighbours_left_behind": 5, "other_atoms_that_moved_over_1_Å": ["N 1.1"], "band": [[0.0, 0.0], [0.1, 0.03], [0.1, 0.08], [0.3, 0.51], [0.7, 0.87], [1.2, 0.96], [1.6, 0.93], [1.6, 0.91], [1.7, 1.12], [1.9, 1.62], [2.0, 1.52]], "other_bands'_tops_eV": ["2.40", "2.25 (unfinished)", "4.65 (unfinished)"], "proposed_paths_that_gave_no_band": 1, "moved_with_spin": false, "rise_in_the_cell's_pressure_from_start_to_top_GPa": -0.08}}, {"cell": 2, "doubts": ["Some of these results are doubtful; see the notes after them."], "solution_energy_eV": {"r²SCAN": 1.33, "PBEsol": 0.75, "RPBE": 1.48}, "barrier_eV": {"r²SCAN": 2.58, "PBEsol": 2.33, "RPBE": 2.11}, "top_over_the_element_eV": {"r²SCAN": 3.92, "PBEsol": 3.08, "RPBE": 3.59}, "end_over_start_eV": {"PBEsol": 2.41, "RPBE": 1.8}, "log10_of_the_hop's_rate_per_s": {"100 °C": {"r²SCAN": -22.0, "PBEsol": -18.6, "RPBE": -15.5, "spread": 6.5}, "400 °C": {"r²SCAN": -6.2, "PBEsol": -4.3, "RPBE": -2.6, "spread": 3.6}}, "host_settled_by_eV": {"r²SCAN": 1.14}, "in_r²SCAN": {"start's_distance_from_the_void_Å": 0.3, "at_the_start": {"neighbours": {"N": {"count": 6, "shortest_Å": 2.13, "mean_Å": 2.25}, "Si": {"count": 1, "shortest_Å": 2.98, "mean_Å": 2.98}, "Ta": {"count": 7, "shortest_Å": 2.63, "mean_Å": 3.08}}, "charge_e": 1.34, "volume_Å³": 13.7, "moment_μB": 0.0, "atoms_near": "N 1.01 -1.69 0.81; N 0.06 0.31 2.22; N 1.22 1.81 0.58; N -1.31 -1.69 -0.72; N 0.68 -0.74 -2.06; N -1.31 1.80 -0.72; Ta 2.10 0.21 1.58; Ta 0.70 2.60 -1.25; Si -0.89 -1.31 -2.52; Ta 2.00 -1.99 -0.96; Ta -0.72 -2.97 0.78; Ta -3.09 -0.85 -0.39; Ta -1.94 0.01 2.59; Si 3.02 0.44 -1.21; Si -1.80 1.49 -2.36; N -1.88 -1.92 1.98; N -2.25 -0.14 -2.46; Ta 0.02 2.55 2.17; Si -2.62 2.15 0.38; N -2.02 2.09 2.00; N 2.21 1.62 -2.29"}, "host_atoms_displaced_over_1_Å_at_the_start": {"N": 2}, "rise_in_the_cell's_pressure_on_insertion_GPa": 0.52, "estimated_change_at_a_relaxed_volume_eV": {"solution_energy": 0.0, "barrier": -0.04}, "at_the_top": {"neighbours": {"N": {"count": 4, "shortest_Å": 2.02, "mean_Å": 2.16}, "Si": {"count": 2, "shortest_Å": 2.35, "mean_Å": 2.72}, "Ta": {"count": 5, "shortest_Å": 2.62, "mean_Å": 3.0}}, "charge_e": 0.89, "volume_Å³": 15.2, "moment_μB": 0.3, "cell's_moment_μB": 0.8, "moment's_size_in_each_method_μB": {"r²SCAN": 0.3, "PBEsol": 0.0, "RPBE": 0.0}}, "moving_most_across_the_top": "Si, 2.3 Å from the guest", "at_the_end": {"neighbours": {"N": {"count": 4, "shortest_Å": 1.94, "mean_Å": 2.35}, "Si": {"count": 1, "shortest_Å": 2.33, "mean_Å": 2.33}, "Ta": {"count": 6, "shortest_Å": 2.73, "mean_Å": 2.89}}, "charge_e": 0.58, "volume_Å³": 16.2, "moment_μB": 0.0}, "jump_Å": 2.8, "neighbours_left_behind": 10, "other_atoms_that_moved_over_1_Å": ["Si 1.5"], "band": [[0.0, 0.0], [0.3, 0.39], [0.9, 2.11], [1.2, 2.65], [1.8, 2.37], [2.4, 1.99], [2.6, 1.91], [2.7, 2.3], [2.8, 2.3], [2.6, 2.36], [2.8, 2.29]], "band's_warnings": ["neb_end_point"], "other_bands'_tops_eV": ["2.65", "2.65", "3.01 (unfinished)", "4.49 (unfinished)"], "moved_with_spin": false, "rise_in_the_cell's_pressure_from_start_to_top_GPa": 1.26}, "notes_on_the_results": {"doubts": ["The host settled by 1.1 eV around this guest, so its cell is no longer quite the one that other guests met."]}}, {"cell": 3, "solution_energy_eV": {"r²SCAN": 1.36, "PBEsol": 0.6, "RPBE": 1.39}, "barrier_eV": {"r²SCAN": 1.49, "PBEsol": 1.21, "RPBE": 1.31}, "top_over_the_element_eV": {"r²SCAN": 2.84, "PBEsol": 1.81, "RPBE": 2.7}, "end_over_start_eV": {"r²SCAN": 0.53, "PBEsol": 0.21, "RPBE": 0.49}, "log10_of_the_hop's_rate_per_s": {"100 °C": {"r²SCAN": -7.2, "PBEsol": -3.5, "RPBE": -4.8, "spread": 3.7}, "400 °C": {"r²SCAN": 2.0, "PBEsol": 4.1, "RPBE": 3.4, "spread": 2.1}}, "host_settled_in_another_run_by_eV": {"r²SCAN": 0.12}, "in_r²SCAN": {"start's_distance_from_the_void_Å": 1.6, "at_the_start": {"neighbours": {"N": {"count": 4, "shortest_Å": 2.05, "mean_Å": 2.15}, "Si": {"count": 1, "shortest_Å": 2.65, "mean_Å": 2.65}, "Ta": {"count": 7, "shortest_Å": 2.64, "mean_Å": 2.86}}, "charge_e": 0.89, "volume_Å³": 15.3, "moment_μB": 0.0, "atoms_near": "N -0.83 1.04 1.55; N 1.13 -1.00 -1.53; N 1.00 1.75 -0.81; N -1.96 -0.49 -0.95; Ta -2.22 1.41 -0.15; Si 2.30 0.00 1.32; Ta -0.70 -1.60 -2.07; Ta 1.40 -2.42 -0.04; Ta 1.03 2.27 1.29; Ta 2.52 0.41 -1.25; Ta 0.27 -0.07 3.11; Ta -0.28 2.05 -2.34; N -0.55 0.24 -3.20"}, "host_atoms_displaced_over_1_Å_at_the_start": {"N": 2}, "rise_in_the_cell's_pressure_on_insertion_GPa": 0.24, "estimated_change_at_a_relaxed_volume_eV": {"solution_energy": -0.01, "barrier": 0.02}, "at_the_top": {"neighbours": {"N": {"count": 4, "shortest_Å": 2.03, "mean_Å": 2.14}, "Si": {"count": 2, "shortest_Å": 2.68, "mean_Å": 2.85}, "Ta": {"count": 5, "shortest_Å": 2.68, "mean_Å": 2.97}}, "charge_e": 1.26, "volume_Å³": 13.9, "moment_μB": 0.0, "atoms_near": "N -0.11 1.85 0.82; N 0.55 -2.00 0.56; N -1.49 0.39 -1.51; N 1.39 0.20 -1.73; Si -2.10 -0.56 1.56; Ta 2.18 -1.40 -0.71; Ta -0.05 -0.63 -2.74; N -0.77 -0.29 2.71; Ta -1.31 2.36 -0.87; Ta 1.05 0.93 2.54; Si -0.76 -2.92 -0.23; N -1.44 -2.23 -1.75; Si 3.05 0.96 0.66; Si 0.64 -2.34 2.35; N 1.21 -2.34 -2.28; N 1.77 -1.07 2.82"}, "moving_most_across_the_top": "the guest", "at_the_end": {"neighbours": {"N": {"count": 4, "shortest_Å": 2.0, "mean_Å": 2.23}, "Si": {"count": 3, "shortest_Å": 2.51, "mean_Å": 2.7}, "Ta": {"count": 6, "shortest_Å": 2.77, "mean_Å": 3.15}}, "charge_e": 0.94, "volume_Å³": 15.2, "moment_μB": 0.0}, "jump_Å": 2.22, "neighbours_left_behind": 6, "other_atoms_that_moved_over_1_Å": [], "band": [[0.0, 0.0], [0.0, 0.02], [0.2, 0.51], [0.7, 1.15], [1.1, 1.1], [1.4, 1.46], [1.8, 1.15], [1.9, 0.95], [1.9, 0.87], [2.1, 0.69], [2.2, 0.52]], "other_bands'_tops_eV": ["1.47", "2.95 (unfinished)", "3.48 (unfinished)"], "proposed_paths_that_gave_no_band": 1, "moved_with_spin": false, "rise_in_the_cell's_pressure_from_start_to_top_GPa": -0.4}}, {"cell": 3, "took_the_site_of_a_host_atom": "Ta", "doubts": ["Some of these results are doubtful; see the notes after them."], "solution_energy_eV": {"r²SCAN": 1.08, "PBEsol": 0.45, "RPBE": 1.05}, "barrier_eV": {"PBEsol": 2.61, "RPBE": 2.43}, "top_over_the_element_eV": {"PBEsol": 3.06, "RPBE": 3.48}, "end_over_start_eV": {"r²SCAN": 1.74, "PBEsol": 1.8, "RPBE": 1.62}, "log10_of_the_hop's_rate_per_s": {"100 °C": {"r²SCAN": -24.0, "PBEsol": -22.3, "RPBE": -19.9, "spread": 4.1}, "400 °C": {"r²SCAN": -7.3, "PBEsol": -6.4, "RPBE": -5.0, "spread": 2.3}}, "in_r²SCAN": {"start's_distance_from_the_void_Å": 3.7, "at_the_start": {"neighbours": {"N": {"count": 4, "shortest_Å": 2.1, "mean_Å": 2.18}, "Si": {"count": 1, "shortest_Å": 2.49, "mean_Å": 2.49}, "Ta": {"count": 7, "shortest_Å": 2.74, "mean_Å": 3.06}}, "charge_e": 1.1, "volume_Å³": 14.9, "moment_μB": 0.0}, "host_atoms_displaced_over_1_Å_at_the_start": {"Si": 1, "Ta": 1}, "rise_in_the_cell's_pressure_on_insertion_GPa": 1.17, "estimated_change_at_a_relaxed_volume_eV": {"solution_energy": -0.04, "barrier": -0.06}, "at_the_top": {"neighbours": {"N": {"count": 4, "shortest_Å": 1.95, "mean_Å": 2.23}, "Si": {"count": 1, "shortest_Å": 2.45, "mean_Å": 2.45}, "Ta": {"count": 7, "shortest_Å": 2.65, "mean_Å": 3.34}}, "charge_e": 1.28, "volume_Å³": 16.0, "moment_μB": 0.5, "cell's_moment_μB": 0.7, "moment's_size_in_each_method_μB": {"r²SCAN": 0.5, "PBEsol": 0.0, "RPBE": 0.0}}, "moving_most_across_the_top": "the guest", "at_the_end": {"neighbours": {"N": {"count": 4, "shortest_Å": 1.95, "mean_Å": 2.14}, "Si": {"count": 3, "shortest_Å": 2.44, "mean_Å": 2.73}, "Ta": {"count": 4, "shortest_Å": 2.72, "mean_Å": 3.11}}, "charge_e": 1.26, "volume_Å³": 15.3, "moment_μB": 0.0}, "jump_Å": 2.08, "neighbours_left_behind": 7, "other_atoms_that_moved_over_1_Å": [], "band": [[0.0, 0.0], [0.0, 0.11], [0.1, 0.65], [0.4, 2.03], [0.9, 2.91], [1.5, 2.36], [1.8, 1.68], [2.0, 1.53], [2.1, 1.81]], "band's_warnings": ["neb_end_point"], "other_bands'_tops_eV": ["3.07 (unfinished)", "3.08 (unfinished)", "4.34 (unfinished)"], "moved_with_spin": false, "rise_in_the_cell's_pressure_from_start_to_top_GPa": 0.78}, "notes_on_the_results": {"doubts": ["The guest was still finding lower places when its search ended, so fewer ways out of the last were tried."]}}], "run_times": ["a search for paths on the learned potential PET-MAD-S 1.6 (113 atoms): 5,395 s on 16 vCPUs (AMD EPYC).", "r²SCAN relaxations and elastic bands in our DFT code, for a guest in a void, 20 runs (113 atoms): 18 to 163 s each on one H200.", "searches for saddles and their ends with a learned potential, and not DFT, 10 runs (113 atoms): 108 to 251 s each on one shared H100.", "a search for paths on the learned potential PET-MAD-S 1.6, 4 runs (113 atoms): 994 to 3,049 s each on 4 vCPUs (AMD EPYC).", "searches for lower electronic states, and single points in r²SCAN, PBEsol and RPBE, in our DFT code, 12 runs (112 to 113 atoms): 34 to 128 s each on one H200.", "r²SCAN relaxation of an element's crystal in our DFT code (1 atoms): 9 s on 8 vCPUs (AMD EPYC).", "PBEsol relaxation of an element's crystal in our DFT code (1 atoms): 7 s on 8 vCPUs (AMD EPYC).", "RPBE relaxation of an element's crystal in our DFT code (1 atoms): 8 s on 8 vCPUs (AMD EPYC).", "searches for lower electronic states, and single points in r²SCAN, PBEsol and RPBE, in our DFT code (112 atoms): 43 s on one H100."]}